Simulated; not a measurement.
{"fragment": "SiH2N(C(CH3)(NCH3))(CH3)", "formula": "SiC4H11N2", "face": "CoSi(100)", "about": "Part of a network of reactions for the thermal atomic layer deposition of CoSi on itself. The slab was cut from the crystal at rev-vdW-DF2's lattice (a = 4.419 Å), and is 7.5 Å thick, with its lowest 50% of atoms held and Co and Si outermost. In rev-vdW-DF2 it had the lowest surface energy, by only 1 to 3%, of 29 endings of 6 low-index faces that aren't polar, each in its smallest cell, at chemical potentials midway between those of the film's equilibria with its two neighbouring solids. In rev-vdW-DF2's tests of this slab with Cl, CO and an adatom, a finer k-mesh than the energies' moved an energy of adsorption by up to 0.008 eV (0.5%), a wider cell (where the site was the same) by 0.005 eV (0.3%), and more held layers by 0.01 eV (0.7%), where the percentages are of those energies' mean size. The clean slab has no moment in rev-vdW-DF2, but r²SCAN+rVV10 has a magnetic state that is 20 meV an atom lower, which isn't used.", "method": "Plane-wave PAW DFT. rev-vdW-DF2 made the structures and vibrations, from starts that learned potentials proposed, and r²SCAN+rVV10, optB88-vdW and RPBE are single points on those structures. optB88-vdW is close kin to rev-vdW-DF2, so their agreement shows little, and RPBE has no dispersion, so it binds large fragments too weakly. A star marks what is adsorbed. Each fragment is alone in its cell on a clean face, where a film that grows is crowded and rough. Energies are electronic, with no zero-point energy unless they say so. The slab is Co48Si48, with its lowest 48 atoms held, in a cell of 1.17 nm² by 25 Å, with a dipole correction. Its k-mesh is 2×2 shifted for structures and 3×3 for energies, which are extrapolated from a Gaussian smearing of 0.2 eV. Each energy had a search for lower electronic states. rev-vdW-DF2's also tested for a magnet, and the other methods have spin only where it found one. Free molecules and solids were relaxed in rev-vdW-DF2 too, in cells and meshes of their own, and each method has one cutoff for them and the slab. Atoms count as bonded within 1.22 times the sum of their covalent radii plus 0.1 Å, and hollows of different stacking aren't told apart. Wavenumbers are with the slab held still, so by the reduced mass the stretch of a bond to one of its atoms is too low, by up to about half where that atom is much the lighter.", "search": "The learned potential PET-MAD relaxed 112 starts, which were made by docking it at random sites. It then tried 96 changes to the lowest. Another learned potential relaxed 144 more starts. DFT relaxed 5 of the proposed structures.", "known_errors": ["Against 9 binding energies of H, O and small molecules on Ru, Rh and Ir, derived from measurements, the mean absolute error was 0.33 eV (29% of the mean size) in rev-vdW-DF2, 0.49 (43%) in r²SCAN+rVV10, 0.33 (29%) in optB88-vdW and 0.29 (25%) in RPBE. In rev-vdW-DF2, all of them were too strong. RPBE's error is mostly that of NH₃ and two alkanes, which it binds too weakly or not at all. In rev-vdW-DF2, 7 differences between them of over 0.2 eV (0.61 on average) were 25% off, and 100% had the right sign. So rev-vdW-DF2 missed our pass mark (0.2 eV and 25%, with differences under 50% off and 85% right in sign). Trends between faces are barely tested. No measured case had a halogen, a precursor or a large ligand, or was on Mo or a compound.", "A random 75 early fragments were searched again, about three times as hard and from another seed. In rev-vdW-DF2 that found a state over 0.1 eV lower (3% of a mean formation energy) in 6 of them, by at most 0.8 eV. The larger ones among them had had about 50 to 65 starts on PET-MAD, where later ones have 112."], "first_starts_that_became_something_else_on_PET-MAD": {"[CH3][N]1[SiH2]2[N]([CH3])[C]12[CH3]*": 3, "SiHN(C(CH3)(NCH3))(CH3)* + H*": 2, "[CH3][N]1[SiH]2[N]([CH3])[C]12[CH3]* + H*": 1}, "formation_energy_eV": {"reaction": "4 CH4(g) + 2 NH3(g) + SiH4(g) → SiH2N(C(CH3)(NCH3))(CH3)* + 7.5 H2(g)", "rev-vdW-DF2": 1.59, "r²SCAN+rVV10": 1.96, "optB88-vdW": 1.52, "RPBE": 4.17, "range": "2.65 eV, 115% of their mean size (0.44 eV without RPBE)", "signs": "agree"}, "in_rev-vdW-DF2": {"bonded": "N to 1 Co; N to 1 Si; Si to 1 Co and 1 Si", "bonds_to_the_slab_Å": {"N5–Co(s)": [1.96], "N11–Si(s)": [2.0], "Si16–Co(s)": [2.18], "Si16–Si(s)": [2.78]}, "own_bonds_Å": {"C1–N5": 1.47, "N5–C6": 1.3, "C6–C7": 1.5, "C6–N11": 1.43, "N11–C12": 1.49, "N11–Si16": 1.97, "Si16–H17": 1.51, "Si16–H18": 1.51}, "bader_charge_e": -0.19, "bader_charges_e": {"C1": 0.3, "N5": -1.09, "C6": 0.94, "C7": 0.02, "N11": -1.45, "C12": 0.28, "Si16": 1.89}, "work_function_eV": {"clean": 4.79, "with_it": 3.64}, "d_band_centre_of_the_bonded_atoms_when_clean_eV": -1.05, "largest_move_of_a_slab_atom_Å": 0.14, "wavenumbers_cm-1": "58 77 109 118 138 162 190 211 229 250 277 320 334 352 374 419 488 558 577 637 682 782 793 931 947 987 1009 1064 1073 1100 1115 1134 1235 1353 1378 1396 1411 1418 1422 1431 1443 1449 1569 2027 2051 2922 2927 2942 2984 3002 3007 3013 3041 3048", "poses_and_their_eV_above_it_on_the_structures_mesh": [["N to 1 Co; N to 1 Si; Si to 1 Co and 1 Si", 0.0], ["N to 1 Co; N to 1 Si; Si to 2 Co and 2 Si; H to 1 Co", 0.07], ["N to 1 Co and 1 Si; C to 1 Co; Si to 2 Co and 3 Si; H to 1 Co", 0.13], ["N to 1 Co and 1 Si; C to 1 Co; Si to 2 Co and 3 Si; H to 1 Co", 0.21], ["N to 1 Co; C to 1 Co; N to 1 Si; Si to 2 Co and 1 Si; H to 1 Co", 0.23]], "structure_Å": "C1 0.00 0.00 2.70; H2 -0.65 -0.12 3.58; H3 -0.46 0.72 2.01; H4 0.98 0.40 3.02; N5 0.18 -1.28 2.00; C6 0.59 -2.28 2.72; C7 0.83 -2.19 4.20; H8 1.46 -1.32 4.44; H9 -0.12 -2.07 4.75; H10 1.33 -3.09 4.57; N11 0.86 -3.53 2.09; C12 0.03 -4.63 2.65; H13 0.32 -5.57 2.16; H14 0.20 -4.73 3.73; H15 -1.03 -4.45 2.43; Si16 2.77 -4.00 2.08; H17 3.33 -2.73 2.68; H18 2.74 -4.97 3.24; Co(s) -0.08 -1.33 0.06; Si(s) 0.90 -3.44 0.09; Co(s) 3.08 -4.47 -0.03"}, "run_times": ["a search for a fragment's poses with the learned potential PET-MAD (114 atoms): 1,432 s on 16 vCPUs (Intel Xeon).", "relaxations with a learned potential, and not DFT (114 atoms): 30 s on one shared H100.", "rev-vdW-DF2 relaxation of a slab, 6 runs (96 to 114 atoms): 26 to 697 s each on 16 vCPUs (AMD EPYC, Intel Xeon).", "rev-vdW-DF2 single point on a slab, with a search for lower electronic states, 4 runs (96 to 114 atoms): 18 to 878 s each on 16 vCPUs (AMD EPYC, Intel Xeon).", "r²SCAN+rVV10 single point on a slab, with a search for lower electronic states, 2 runs (96 to 114 atoms): 173 to 699 s each on 16 vCPUs (AMD EPYC, Intel Xeon).", "optB88-vdW single point on a slab, with a search for lower electronic states, 2 runs (96 to 114 atoms): 42 to 56 s each on 16 vCPUs (AMD EPYC).", "RPBE single point on a slab, with a search for lower electronic states, 2 runs (96 to 114 atoms): 36 to 65 s each on 16 vCPUs (AMD EPYC, Intel Xeon).", "rev-vdW-DF2 force constants of an adsorbate by finite differences in the DFT code, 3 runs (114 atoms): 584 to 2,057 s each on 16 vCPUs (AMD EPYC, Intel Xeon)."]}